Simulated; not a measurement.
{"formula": "Sr2VMoO6", "space_group": "P4/mmm", "property": "relaxed structure and formation energy", "method": {"name": "r²SCAN+U (U = 1 eV on V and 2.7 eV on Mo)", "program": "our DFT code", "known_error": "On oxides and halides with a U in our tests, it missed measured formation enthalpies by 0.03 eV per atom and volumes by 1% on average. Its competing phases and elements may have used any of our builds. Put on one zero, their energies agreed within 0.13 meV per atom in nine of ten, but about one magnetic run in fifty ended in another state."}, "notes": ["A learned potential took the relaxation's first steps, and DFT finished it. No distortion of lower symmetry was looked for, except any that an order of spins or orbitals brings, so the crystal may be unstable against one.", "The hull is built from a list of measured and predicted phases of these elements, in the same method. Most of those were relaxed by a learned potential and then loosely by DFT, which in a few left the potential's cell as it was.", "The energies of the metals with a U, and of O₂, F₂ and Cl₂, each have a shift that is fitted to measured formation enthalpies.", "The states at the Fermi level are averaged over about 0.1 eV.", "A label such as O1 counts that element's sites, in the structure's order.", "The formation energy is relative to fcc Sr (ferromagnetic in r²SCAN, unlike the real metal; the moments lower that metal by about 8 meV per Sr atom), V's fitted energy, Mo's fitted energy and O₂'s fitted energy.", "The relaxed crystal is itself among the listed phases, one from the Materials Project.", "In r²SCAN+U, our DFT code puts Mo₂O₃, of which our lists have no measured sample, 0.2 eV per Mo below a mixture of Mo and MoO₂, with the metal at its fitted energy. VASP, whose U acts on other orbitals, puts it 0.1 eV above. So the energy of a reaction in which trivalent Mo changes its valence is unsure by a few tenths of an eV per Mo, which can bear on the energy above the hull. The U also works against Mo–Mo bonds, and removes the pairs of MoO₂'s measured structure.", "r²SCAN+U can choose the wrong magnetic order, or give one to a crystal that really has none.", "A U can give moments to a compound with one d electron that really has none, as it does the metal SrVO₃, and VO₂, whose ions really pair."], "caution": "Some of these results are doubtful; see the notes after them.", "values": {"formation_energy_eV_per_atom": -2.783, "energy_above_hull_meV_per_atom": 24, "band_gap_eV": 0.0, "states_at_fermi_level_per_eV_per_atom": 0.13, "unenhanced_sommerfeld_coefficient_mJ_per_K2_per_mol_of_atoms": 0.31, "density_g_per_cm3": 5.69, "volume_Å3_per_atom": 12.2, "magnetic_order": "antiferromagnetic", "kind_of_order_is_decided_in_this_method": true, "net_moment_μB_per_formula_unit": 0.0, "dimensions_of_bonding": 3, "is_polar": false, "nearest_neighbours_Å": {"V–O": 1.86, "Mo–O": 1.97, "Sr–O": 2.67}, "neighbours": {"Sr": "12 O (4 at 2.67, 4 at 2.79 and 4 at 2.90 Å) [SrO₁₂ cuboctahedron]", "V": "6 O (2 at 1.86 and 4 at 1.97 Å) [VO₆ octahedron]", "Mo": "6 O (4 at 1.97 and 2 at 2.06 Å) [MoO₆ octahedron]", "O1": "2 Mo at 1.97 Å (180° apart) and 4 Sr at 2.90 Å", "O2": "2 V at 1.97 Å (180° apart) and 4 Sr at 2.67 Å", "O3": "1 V at 1.86 Å, 1 Mo at 2.06 Å (V–O–Mo 180°) and 4 Sr at 2.79 Å"}, "shortest_distances_of_other_pairs_Å": {"Sr–V": 3.32, "Sr–Mo": 3.5, "Sr–Sr": 3.6, "V–Mo": 3.92, "V–V": 3.95, "Mo–Mo": 3.95}, "lowest_mixture_of_other_formulas": [{"formula": "Sr3V2O8", "space_group": "R-3m", "share_of_atoms": 0.65, "formation_energy_eV_per_atom": -3.057, "structure_is_from": "the Materials Project"}, {"formula": "SrMoO3", "space_group": "P-1", "share_of_atoms": 0.25, "formation_energy_eV_per_atom": -2.637, "structure_is_from": "the Materials Project"}, {"formula": "Mo2O3", "space_group": "R-3c", "share_of_atoms": 0.083, "formation_energy_eV_per_atom": -1.926, "structure_is_from": "OQMD"}, {"formula": "Mo", "share_of_atoms": 0.017}], "energy_above_that_mixture_meV_per_atom": 24}, "structure": {"cell": {"a": 3.946, "c": 7.837}, "sites": [["Sr", "2g", 0, 0, 0.2296], ["V", "1c", 0.5, 0.5, 0], ["Mo", "1d", 0.5, 0.5, 0.5], ["O", "2e", 0, 0.5, 0.5], ["O", "2f", 0, 0.5, 0], ["O", "2h", 0.5, 0.5, 0.237]], "relaxed_in": "r²SCAN+U (U = 1 eV on V and 2.7 eV on Mo)", "before_relaxation": {"source": "a calculated one from the Materials Project", "space_group": "P4/mmm", "cell": {"a": 4.042, "c": 7.839}, "sites": [["Sr", "2g", 0, 0, 0.2346], ["V", "1c", 0.5, 0.5, 0], ["Mo", "1d", 0.5, 0.5, 0.5], ["O", "2e", 0, 0.5, 0.5], ["O", "2f", 0, 0.5, 0], ["O", "2h", 0.5, 0.5, 0.2415]]}}, "notes_on_the_results": {"notes": ["Through its 12 O, Sr shares faces with 6 Sr, 4 V and 4 Mo, and corners with 12 Sr. Through its 6 O, V shares faces with 8 Sr, and corners with 4 V (V–O–V 180°) and 2 Mo. Through its 6 O, Mo shares faces with 8 Sr, and corners with 2 V and 4 Mo (Mo–O–Mo 180°).", "Another structure of this formula, one built by analogy with a form of Sr₂MnMoO₆, in space group I4/m, lies 17 meV per atom below the crystal. That structure has a formation energy of −2.799 eV per atom and 12.2 Å³ per atom, and is listed with 10 atoms in its primitive cell. On its own mesh of k-points, that structure's gap is 0.7 eV in r²SCAN+U (a full calculation may find another magnetic order, and a gap that differs by about 1 eV).", "The lowest calculated mixture of competing phases rests on the fitted energy of Mo, with which that metal's compounds are usually off by 0.1 eV for each of its atoms, and seldom by over 0.3. Alloys and other metal-rich compounds of Mo are left out in r²SCAN+U, and one of them might lower the mixture.", "The V and Mo ions lie on a symmetry axis and, by a rough count from the net moment, may have their d level partly filled, and only parallel spins, which gained nothing by it, were started from a Jahn–Teller distortion that alternates from ion to ion. So r²SCAN+U could have missed a gap that needs such a distortion, or an order of the orbitals or charges.", "Occupations of the d shells' natural orbitals, out of 1 for each spin, with U = 2.7 eV on Mo and 1 eV on V: V, majority 0.92, 0.34, 0.30 × 2, 0.28 and minority 0.30, 0.27, 0.20 × 2, 0.16; Mo, majority 0.93 × 2, 0.36, 0.34, 0.33 and minority 0.33, 0.31, 0.26, 0.23 × 2.", "The electrons with a U may settle in several states, and this is the lowest that a search found in this cell.", "It has no gap, as the valence and conduction bands overlap, by at least 0.51 eV.", "The crystal comes out as a metal with its U, which suits insulators: a U favours moments, and an order of charges or orbitals that would open a gap can be missed."]}, "run_times": {"relaxation_and_ground_state": ["The learned potential PET-OMat, first guess at the structure, which DFT may not use (10 atoms): 8 s on 4 vCPUs (Intel Xeon).", "Our DFT code, r²SCAN+U single point, 21 runs: from 5 s (10 atoms, 150 k-points, light settings) to 29 s (20 atoms, 36 k-points, spin-polarised) on 4 vCPUs (Intel Xeon), summing to 5.8 min.", "Our DFT code, r²SCAN+U single point, 5 runs (spin-polarised): from 12 s (10 atoms, 810 k-points) to 26 s (20 atoms, 392 k-points) on 16 vCPUs (Intel Xeon), summing to 92 s.", "Our DFT code, r²SCAN+U search for the lowest filling of the orbitals, 3 runs (18 k-points, spin-polarised, light settings): from 10 s to 14 min (both of those: 20 atoms) on 4 vCPUs (Intel Xeon), summing to 15 min.", "Our DFT code, r²SCAN+U single point, 4 runs (spin-polarised): from 16 s (10 atoms, 150 k-points, light settings) to 1.9 min (10 atoms, 64 k-points) on 4 vCPUs (Intel Xeon), summing to 4.5 min.", "Our DFT code, r²SCAN+U relaxation, 6 runs (spin-polarised): from 16 s (10 atoms, 294 k-points, 6 steps) to 43 s (20 atoms, 400 k-points, 4 steps) on 16 vCPUs (Intel Xeon), summing to 2.4 min.", "Our DFT code, r²SCAN+U relaxation (20 atoms, 150 k-points, spin-polarised, 8 steps): 62 s on 16 vCPUs (AMD EPYC).", "Our DFT code, r²SCAN+U single point with band energies, 3 runs (20 atoms, 400 k-points, spin-polarised): from 10 s (bands at 12 k-points) to 17 s (bands at 288 k-points) on 16 vCPUs (AMD EPYC), summing to 42 s.", "Together these used 3.2 vCPU-hours."]}}